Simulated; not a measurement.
{"compound": "Ru(C13H19)2", "formula": "C26H38Ru", "g_per_mol": 451.7, "ligands_with_charges_guessed_from_their_bond_lengths": {"C13H19": "C=C(C)[CH-]C1=CCC2CC1C2(C)C, bound by 5 C in the start"}, "crystal": "This packing is hypothetical. The start is the measured structure of Fe(C13H19)2 (at 100 K, Fecker et al., 2013, doi:10.1021/om301189g; COD 4080018), with its Fe replaced by Ru. A real crystal of the compound, if there is one, may pack or join in another way, which would probably make it less volatile. As it's used here, it's in P2_1 and is made of molecules, with 2 C26H38Ru in a primitive cell.", "method": "Plane-wave PAW DFT in VASP 6.6.1, at 520 eV, without spin–orbit coupling. rev-vdW-DF2 relaxed the crystal, with its cell and in its starting symmetry unless a mode at Γ proved clearly unstable, and the free molecule. r²SCAN-D4, r²SCAN+rVV10 and, in all but the dearest crystals, PBE0-D4 are single points on those structures. The compound is taken to stay this crystal and to evaporate whole: melting, other crystal forms, the loss of a ligand and decomposition weren't calculated, so a value doesn't show that it can be sublimed. Each molecule is in a cube that keeps it over 9 Å from its images, with a dipole correction. The crystal's k-mesh is 2×2×2 for its energies, in a primitive cell of 8.4×11.7×11.7 Å, and repeats over at least 10.5 Å for its relaxation. PBE0's exact exchange is cut off at 7 Å in both phases. No larger or smaller molecule was tried in the vapour. Its vibrations weren't calculated, so it has no vapour pressure, and the crystal's stability is untested.", "known_errors": ["In a check against measurements, rev-vdW-DF2 met our marks for enthalpies and temperatures, but missed our mark for changes between like compounds. They're mostly halides, carbonyls, cyclopentadienyls and β-diketonates, with no amide or alkoxide. Some vibrations, single points and gases' shapes were redone after its first scores.", "On 69 measured crystals the enthalpy's mean error was 13% in rev-vdW-DF2, 13% in r²SCAN-D4, 19% in r²SCAN+rVV10 and 11% in PBE0-D4, with biases of +8%, +3%, +17% and +3%. Part of that is the measurements', as two of one compound differ by 13% on average, in the 39 that have several. In rev-vdW-DF2 the change between 92 like pairs was off by 14 kJ/mol (81% of its mean size), with the right sign in 40 of the 53 changes of 10 kJ/mol or more.", "On 29, the kelvins at which a measured pressure is reached were off by 8%, 12%, 8% and 12%, in that order of methods, and the pressures by a mean 1.0, 1.6, 1.0 and 1.7 powers of ten. For the 16 metal-organics, hypothetical packings included, log10 of the calculated pressure over the measured one averaged +1.2, +1.9, +0.1 and +2.4, and 9 M(acac)3's entropies of sublimation were 12 to 20% too high, which r²SCAN+rVV10's high enthalpies offset.", "Hypothetical packings were off by 24% in 25 enthalpies and 15% in 6 temperatures, in rev-vdW-DF2. The worst temperature, ZrBr4's, was off by -44%.", "A second DFT program, our DFT code, repeated 44 early crystals' static energies on the same structures. It differed by a mean 1.5% in r²SCAN+rVV10, but was always lower in rev-vdW-DF2: by 4 to 7% for compounds with carbon, and by up to 18% for halides.", "In small crystals, 680 eV (six tested) or finer grids (five) moved the static energies by 0.6% at most. Another 3 Å on the least vacuum and the mesh's least repeat (eleven) moved them by up to 0.3%, or 2% in SbI3. A larger cell for the vibrations moved six crystals' entropies by up to 1.6%, and their lowest optical modes by up to 7%, but in 39 whose first cell had forces of over 0.04 eV/Å it moved the entropy by up to 6%, and in 17 of those a low mode by 10 to 58%. ", "For a random 30 early molecules of over 35 atoms, a longer search of the gas's shapes, from another seed, gained at most 0.6 kJ/mol (0.3% of the static energy). "], "spin": {"net_unpaired_electrons": "0", "about": "No other spin of the crystal's own molecule was calculated."}, "sublimation": [{"change": "Ru(C13H19)2, crystal → Ru(C13H19)2, gas", "static_energy_kJ_per_mol": {"rev-vdW-DF2": 134.8, "r²SCAN-D4": 117.3, "r²SCAN+rVV10": 140.3, "PBE0-D4": 111.0, "range": "29.3 kJ/mol, 23% of their mean size"}, "enthalpy_at_298_K_kJ_per_mol_guessed_as_2RT_less": {"rev-vdW-DF2": 129.8, "r²SCAN-D4": 112.3, "r²SCAN+rVV10": 135.3, "PBE0-D4": 106.1, "range": "29.2 kJ/mol, 24% of their mean size"}}], "parts_of_the_first_static_energy_kJ_per_mol": {"parting_the_rigid_molecules_in_rev-vdW-DF2": 138.3, "their_relaxing_in_the_gas_in_rev-vdW-DF2": -3.5, "the_D4_term_of_r²SCAN-D4": 88.2, "the_D4_term_of_PBE0-D4": 135.4}, "in_rev-vdW-DF2": {"mean_bonds_Å": {"relaxed_crystal": {"Ru–C": 2.218}, "gas": {"Ru–C": 2.218}}, "crystal": {"density_g_per_cm3": 1.379, "short_contacts_between_molecules_Å": {"H···H": 2.02, "C···H": 2.69, "C···C": 3.58}, "space_group": "P2_1", "hall_symbol": "P 2yb", "cell_Å_and_degrees": [8.449, 11.701, 11.709, 90.0, 109.959, 90.0], "fractional_sites": "Ru 0.3172 0.0992 0.6444; C 0.7322 0.1814 0.1567; C 0.7138 0.9904 0.0603; C 0.2027 0.0271 0.1226; C 0.2704 0.2188 0.2179; C 0.0129 0.9371 0.6680; C 0.9878 0.2439 0.6434; C 0.6048 0.2596 0.9102; C 0.3380 0.9484 0.3687; C 0.7404 0.1041 0.8335; C 0.5347 0.1105 0.4380; C 0.7587 0.1789 0.9448; C 0.4442 0.0358 0.3272; C 0.5080 0.1597 0.9442; C 0.2001 0.0430 0.3416; C 0.6848 0.1182 0.0353; C 0.2751 0.0908 0.2437; C 0.2948 0.9094 0.6358; C 0.2877 0.2881 0.6557; C 0.5681 0.0459 0.7843; C 0.4127 0.1616 0.4954; C 0.2812 0.0294 0.8072; C 0.1094 0.1639 0.4889; C 0.2000 0.9577 0.7042; C 0.1308 0.2332 0.5945; C 0.4502 0.0723 0.8428; C 0.2404 0.1288 0.4445; H 0.6600 0.1478 0.2121; H 0.7091 0.2739 0.1466; H 0.8671 0.1688 0.2091; H 0.8439 0.9746 0.1215; H 0.6285 0.9583 0.1064; H 0.6921 0.9389 0.9778; H 0.0781 0.0619 0.0691; H 0.2862 0.0380 0.0686; H 0.1879 0.9347 0.1334; H 0.3475 0.2381 0.1607; H 0.3179 0.2710 0.3007; H 0.1405 0.2470 0.1671; H 0.9895 0.8546 0.7052; H 0.9541 0.9312 0.5684; H 0.9489 0.0043 0.7015; H 0.8906 0.1781 0.6071; H 0.9275 0.3283 0.6195; H 0.0352 0.2387 0.7434; H 0.5569 0.2883 0.8154; H 0.6207 0.3329 0.9717; H 0.3909 0.9198 0.4634; H 0.2978 0.8744 0.3079; H 0.7644 0.1567 0.7627; H 0.8380 0.0365 0.8575; H 0.6015 0.1816 0.4117; H 0.6332 0.0586 0.5046; H 0.8861 0.2162 0.9833; H 0.5311 0.0043 0.2822; H 0.4085 0.1809 0.9820; H 0.0667 0.0168 0.3101; H 0.2185 0.8667 0.5520; H 0.4142 0.8659 0.6812; H 0.3529 0.3365 0.6053; H 0.2963 0.3278 0.7423; H 0.5758 0.9602 0.7512; H 0.4469 0.2481 0.5282; H 0.2011 0.0672 0.8537; H 0.9867 0.1221 0.4471"}, "gas": {"Ru(C13H19)2": {"search": "The learned potential OrbMol-v2 relaxed 24 shaken starts, with any groups turned, and no other isomer tried. DFT relaxed the shape that it has in the crystal's start, and the potential's lowest. They ended within 0.3 kJ/mol.", "ligand_atoms_at_bonding_distance": "Ru has 10 C", "dipole_D": 0.55, "structure_Å": "Ru 0.207 0.161 -0.453; C 3.389 2.815 3.732; C 1.114 3.605 3.142; C -4.199 -3.444 -1.961; C -2.041 -4.324 -1.116; C 0.140 2.409 -2.861; C 2.450 -0.399 -2.801; C 2.542 0.419 2.400; C -3.287 -0.997 -0.770; C 0.158 0.724 2.993; C -1.984 -2.140 0.997; C 1.590 1.000 3.470; C -3.226 -2.269 0.106; C 2.345 1.758 1.631; C -2.300 -1.724 -1.730; C 2.079 2.429 3.042; C -2.921 -3.082 -1.201; C -1.380 1.647 -0.953; C 2.001 -1.165 -0.405; C -0.074 1.193 1.557; C -0.726 -1.814 0.192; C 1.008 2.194 -0.495; C 0.181 -1.271 -2.103; C -0.098 2.088 -1.405; C 1.538 -0.971 -1.742; C 1.035 1.751 0.869; C -0.880 -1.631 -1.208; H 3.826 3.706 3.251; H 4.143 2.017 3.709; H 3.201 3.067 4.790; H 0.933 3.855 4.202; H 1.548 4.500 2.664; H 0.143 3.412 2.668; H -3.953 -3.804 -2.974; H -4.734 -4.256 -1.440; H -4.895 -2.600 -2.065; H -2.582 -5.134 -0.598; H -1.097 -4.152 -0.584; H -1.793 -4.690 -2.128; H -0.166 3.450 -3.067; H -0.468 1.758 -3.507; H 1.197 2.305 -3.146; H 1.895 0.094 -3.612; H 3.055 -1.208 -3.247; H 3.152 0.325 -2.360; H 2.198 -0.487 1.889; H 3.574 0.284 2.749; H -2.922 -0.075 -0.307; H -4.268 -0.823 -1.232; H -0.059 -0.355 3.102; H -0.566 1.246 3.645; H -1.806 -3.087 1.540; H -2.171 -1.376 1.773; H 1.733 0.716 4.526; H -4.117 -2.566 0.685; H 3.179 2.149 1.025; H -2.362 -1.515 -2.810; H -2.097 1.430 -1.753; H -1.851 2.090 -0.072; H 1.828 -2.107 0.121; H 2.989 -0.738 -0.196; H -1.075 1.585 1.400; H 0.164 -2.292 0.591; H 1.974 2.494 -0.918; H -0.119 -1.055 -3.136"}}}, "run_times": ["r²SCAN single point on a molecule, to choose its spin, in VASP (65 atoms): 88 s on 16 vCPUs (AMD EPYC).", "rev-vdW-DF2 relaxation of a crystal and its cell in VASP (130 atoms): 922 s on 16 vCPUs (AMD EPYC).", "single points on a crystal, up to r²SCAN+rVV10, in VASP (130 atoms): 469 s on 16 vCPUs (AMD EPYC).", "single points on a crystal, up to PBE0, in VASP (130 atoms): 4,900 s on 16 vCPUs (AMD EPYC).", "rev-vdW-DF2 single point on a molecule in its crystal's shape, in VASP (65 atoms): 135 s on 16 vCPUs (AMD EPYC).", "a search of a molecule's shapes, with the learned potential OrbMol-v2 (65 atoms): 114 s on 8 vCPUs (Intel Xeon).", "rev-vdW-DF2 relaxation of a molecule in VASP, 2 runs (65 atoms): 2,003 to 2,963 s each on 16 vCPUs (AMD EPYC).", "single points on a molecule, up to r²SCAN+rVV10, in VASP (65 atoms): 1,174 s on 16 vCPUs (AMD EPYC).", "single points on a molecule, up to PBE0, in VASP (65 atoms): 425 s on 16 vCPUs (AMD EPYC)."]}